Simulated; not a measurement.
{"formula": "Ba2NiWO6", "space_group": "Fm-3m", "property": "sound speeds, the Debye temperature, and rough estimates of the thermal conductivity", "method": {"name": "Christoffel's equation for sound, starting from the crystal as relaxed in LDA", "program": "dft", "run_in": "LDA", "by_quantity": ["Debye temperature, longitudinal speed of sound, transverse speed of sound: LDA, from the elastic constants"], "in_general": "The elastic constants, from strained cells in the ground state's own method, give the speeds and the Debye temperature. Cahill's model gives the conductivity of a glass, and Slack's formula a rough one for the crystal, with no scattering calculated and the anharmonicity guessed from Poisson's ratio. In our test on 51 measured crystals, with r²SCAN's elastic constants, Slack's was typically off by a factor of 2.6, either way. The ground state's own program gives the stresses. Our own scripts fit the elastic constants to them, and apply the published formulas."}, "values": {"longitudinal_sound_speed_of_a_polycrystal_in_km/s": 5.75, "shear_sound_speed_of_a_polycrystal_in_km/s": 3.13, "Debye_mean_of_the_sound_speeds_in_km/s": 3.49, "highest_sound_speed_in_any_direction_in_km/s": 5.91, "lowest_sound_speed_in_any_direction_in_km/s": 2.83, "acoustic_impedance_of_a_polycrystal_in_MRayl": 47.2, "Debye_temperature_from_the_elastic_constants_in_K": 449, "least_lattice_thermal_conductivity_at_300_K_by_Cahill's_model_in_W/(m_K)": 1.08, "lattice_thermal_conductivity_at_300_K_by_Slack's_formula_in_W/(m_K)": 9.9}, "structure": {"cell": {"a": 7.917}, "sites": [["Ba", "8c", 0.25, 0.25, 0.25], ["Ni", "4a", 0, 0, 0], ["W", "4b", 0.5, 0.5, 0.5], ["O", "24e", 0.2578, 0, 0]], "relaxed_in": "LDA", "starting_structure": "a measured one from the Crystallography Open Database"}, "notes_on_the_results": {"notes": ["Sound, from the elastic constants by the DFT code's LDA: in a polycrystal 5.75 km/s lengthwise and 3.13 in shear, from a bulk modulus of 164 GPa, a shear modulus of 80.6 GPa and a density of 8.21 g/cm³. Its acoustic impedance is 47.2 MRayl.", "The three waves' speeds in km/s are 5.54, 3.35 and 3.35 along a. Over all directions they range from 2.83 to 5.91.", "Debye temperature: 449 K, from a mean speed of 3.49 km/s, which is over the single crystal's directions and weights the slowest waves most.", "Cahill's model gives 1.08 W/(m K) at 300 K for the conductivity that its lattice would have as a glass, which is roughly the least that it could have.", "Slack's formula gives 9.9 W/(m K) at 300 K, for 10 atoms in the primitive cell and a Grüneisen parameter of 1.71, which is only guessed from Poisson's ratio, 0.29. No scattering of phonons was calculated."]}, "run_times": {"this_calculation": ["LDA relaxation in a fixed cell for the elastic constants, 5 runs (20 atoms, 108 k-points, spin-polarised): from 10 s (3 steps) to 22 s (4 steps) on 16 vCPUs (AMD EPYC), summing to 80 s."]}}